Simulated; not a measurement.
{"formula": "CaMn3V4O12", "space_group": "C2/m", "property": "core-level shift in X-ray photoemission", "of": {"line": "V 2p", "reference": "vanadium, in space group 229"}, "method": {"name": "r²SCAN without a U or spin–orbit coupling, with a core electron lifted to the Fermi level on one atom in a supercell of 80 atoms, and the valence electrons relaxed (ΔSCF). Our own script subtracts the reference crystal's result", "program": "VASP 6.6.1", "known_error": "Our only tests on magnets were ten lines of Fe, Co, Ni, NiO, Co₃Sn₂S₂, CuBi₂O₄ and VN (to which r²SCAN gives moments), of which divalent Cu's lay 1.5 eV below the measured one, and the others from 0.7 below to 0.4 above, while in ionic oxides without moments most lines were about 1 eV too high."}, "notes": ["The sites of V are numbered as the structure lists them, and a value without a site is the mean over its atoms.", "A positive shift is a higher binding energy than the reference's. The initial-state part is from the level's depth in the ground state, and the screening part is positive where the hole is screened less well than in the reference. Satellites, vibrations and surfaces are left out.", "The level's depth is from the crystal's own cell, and the screening part from two runs of the supercell with the same settings, with the hole and without. There the hole's atom is a species of its own, and the others may have softer PAW files.", "The reference was calculated at its measured structure.", "The remaining notes are on the crystal's structure and ground state.", "r²SCAN+U can choose the wrong magnetic order, or give one to a crystal that really has none.", "With a U, an order of the d orbitals can distort a crystal far more than it really does."], "caution": "Some of these results are doubtful; see the notes after them.", "structure": {"cell": {"a": 10.417, "b": 7.455, "c": 7.36, "beta": 134.71}, "sites": [["Ca", "2a", 0, 0, 0], ["Mn", "2b", 0, 0.5, 0], ["Mn", "2c", 0, 0, 0.5], ["Mn", "2d", 0, 0.5, 0.5], ["V", "4e", 0.25, 0.25, 0], ["V", "4f", 0.25, 0.25, 0.5], ["O", "4i", 0.3083, 0, 0.129], ["O", "4i", 0.3106, 0, 0.4937], ["O", "8j", 0.0026, 0.1786, 0.3067], ["O", "8j", 0.1824, 0.3032, 0.1745]], "relaxed_in": "r²SCAN+U (U = 1.7 eV on Mn and 1 eV on V)", "starting_structure": "a calculated one from the Materials Project"}, "values": {"binding_energy_from_the_fermi_level_eV": 512.65, "binding_energy_shift_eV": null, "initial_state_part_eV": 1.41, "screening_part_eV": -0.86, "binding_energy_from_the_fermi_level_by_site_eV": {"V1": 512.75, "V2": 512.55}, "binding_energy_shift_by_site_eV": null, "initial_state_part_by_site_eV": {"V1": 1.62, "V2": 1.2}, "screening_part_by_site_eV": {"V1": -0.97, "V2": -0.75}, "counted_from": "the Fermi level", "reference_counted_from": "the Fermi level"}, "ground_state": {"method": "r²SCAN+U", "program": "our DFT code", "energy_above_hull_meV_per_atom": 25, "magnetic_order": "ferromagnetic"}, "notes_on_the_results": {"notes": ["The spins were started in the crystal's ferromagnetic order, but without its U. The reference, vanadium, is calculated with no moments allowed, so any shift includes what the moments themselves do. Any shift or part of it that depends much on that choice is left out. The binding energy depends on it by as many eV as the shift does. The calculated moment on V, if it is real, would split the line into a multiplet. That is left out, since the level is averaged over both spins, so a spectrum's tallest peak may lie elsewhere. The hole changes its atom's valence moment from 1.1 to 2.3 μB at V1 and from 1.3 to 2.4 μB at V2. A real line then has satellites, and this is the energy of its best screened part.", "A magnetic oxide or halide that has no gap here may be a false metal, whose orbitals can rearrange throughout the supercell once the hole lowers the symmetry, and so make the hole too cheap. A cell of 40 atoms gives the same cost within 0.1 eV, which shows no sign of such a rearrangement. It doesn't tell whether the real crystal has a gap.", "The remaining notes are on the crystal's structure and ground state.", "The crystal's relaxation began in space group Im-3 with 20 atoms in the primitive cell, and didn't keep that symmetry.", "The crystal comes out as a metal with its U, which suits insulators: a U favours moments, and an order of charges or orbitals that would open a gap can be missed.", "r²SCAN+U can leave a compound of trivalent Mn without a gap, and in another magnetic order, where the real one is an insulating antiferromagnet."]}, "run_times": {"this_property": ["VASP, r²SCAN ground state with its core levels, 2 runs: 14 s (1 atom, 25×25×25 k-mesh) and 36 min (20 atoms, 500 k-points, spin-polarised) on 16 vCPUs (AMD EPYC).", "VASP, r²SCAN ΔSCF core-level binding energy from a ground state and a core-hole run, 5 runs: from 2.9 min (27 atoms, 4×4×4 k-mesh) to 1.8 h (80 atoms, 3×3×3 k-mesh, spin-polarised) on 16 vCPUs, summing to 4.1 h.", "Together these used 75 vCPU-hours.", "Its runs, timed or not, include those on its reference."]}}